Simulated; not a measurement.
{"formula": "RbPaSeS2", "space_group": "P4/mmm", "property": "refractive index and optical absorption", "method": {"name": "r²SCAN with spin–orbit coupling, by independent particles, with the shift that would give HSE06's gap without the coupling, and without excitons, local fields or phonons", "program": "dft", "known_error": "In our tests it missed 15 measured gaps of compounds of Tl, Pb or Bi by 0.4 eV on average, mostly too low, and eight refractive indices were 4% too high."}, "notes": ["Each transition is smeared by 0.1 eV, which limits how well an onset is placed.", "r²SCAN misplaces the f levels of Pa, so the transitions from or to them are unreliable.", "The remaining notes are on the crystal's structure and ground state.", "Few compounds of Pa have been made, so a missing competing phase is likelier than usual.", "The gap in r²SCAN+rVV10 is typically 20 to 30% too narrow, by our tests.", "With spin–orbit coupling a gap in r²SCAN+rVV10 is usually too narrow, so it needn't be nearer the real one than the gap without."], "structure": {"cell": {"a": 5.226, "c": 5.499}, "sites": [["Rb", "1a", 0, 0, 0], ["Pa", "1d", 0.5, 0.5, 0.5], ["Se", "1c", 0.5, 0.5, 0], ["S", "2e", 0, 0.5, 0.5]], "relaxed_in": "r²SCAN+rVV10", "starting_structure": "a calculated one from the Alexandria database"}, "values": {"refractive_index_at_long_wavelengths": 2.68, "electronic_permittivity": 7.16, "refractive_index_at_589_nm": 2.88, "refractive_index_at_589_nm_by_polarisation": {"across c": 2.84, "along c": 2.97}, "birefringence_at_long_wavelengths": 0.122, "birefringence_at_589_nm": 0.126, "abbe_number": null, "onset_of_direct_absorption_at_1_per_μm_eV": 1.55, "onset_above_band_gap_eV": 0.03, "onset_of_direct_absorption_at_10_per_μm_eV": 1.75, "direct_absorption_at_589_nm_per_μm": 14, "efficiency_of_an_ideal_solar_cell_0.5_μm_thick_by_direct_absorption_percent": 30.8}, "ground_state": {"method": "r²SCAN+rVV10", "program": "dft", "energy_above_hull_meV_per_atom": 5, "magnetic_order": "none"}, "notes_on_the_results": {"notes": ["Every transition is moved up by 0.56 eV, which without the coupling would make the least direct gap 1.86 eV, as in HSE06. The coupling narrows r²SCAN's least direct gap by 0.34 eV, to 0.96 eV, which the shift makes 1.52 eV. It narrows r²SCAN's band gap by 0.34 eV, and the same change turns the 1.86 eV in HSE06 into 1.52 eV.", "The polarisations' onsets lie close together: their spread, from where one reaches 1 per μm to where all do, is 0.03 eV.", "Up to 9 eV, the mean ε₂, smoothed by 0.1 eV, has peaks of 5.8 at 2.6 eV, 6.4 at 4.2 eV, 5.2 at 6.0 eV and 4.5 at 8.1 eV.", "Light of 589 nm lies above the direct gap, so the index there is the real part of a complex one, which we haven't tested and which can change fast with the wavelength. The mean index doesn't rise from 656 nm to 486, where it is 3.07 and 2.88, so it has no Abbe number.", "Sunlight (AM1.5G) offers 28.3 mA/cm² above the band gap of 1.52 eV, of which a film 500 nm thick on a mirror, with no reflection at its front, absorbs 27.4. With only the radiative loss of a perfect absorber with that gap, a film's efficiency would be 30.8%.", "Without the coupling, by the same functional and shift, absorption would reach 1 per μm at 1.86 eV, which is at its band gap of 1.86 eV; at 589 nm the absorption would be 29 per μm and the index 3.52; a film's efficiency would be 25.8%."]}, "run_times": {"this_property": ["r²SCAN single point, 2 runs (5 atoms): 9 s (54 k-points) and 13 s (250 k-points) on 4 vCPUs (Intel Xeon).", "r²SCAN single point with band energies, 2 runs (5 atoms, 54 k-points): 10 s (bands at 15 k-points) and 11 s (bands at 58 k-points) on 4 vCPUs (Intel Xeon).", "HSE06 single point with band energies (5 atoms, 5×5×5 k-mesh, bands at 7 k-points): 55 s on 16 vCPUs (AMD EPYC).", "r²SCAN+SOC single point with band energies (5 atoms, 54 k-points, with a search for the band edges over many further k-points): 4 s on 16 vCPUs (AMD EPYC).", "r²SCAN+SOC single point with independent-particle optics (5 atoms, 250 k-points, 16,000-point k-mesh for the optics, 78 empty bands): 6.7 min on 32 vCPUs (AMD EPYC).", "r²SCAN single point with independent-particle optics (5 atoms, 250 k-points, 16,000-point k-mesh for the optics, 64 bands): 35 s on 16 vCPUs (AMD EPYC).", "r²SCAN single point with independent-particle optics (5 atoms, 108 k-points, 64 bands, k·p interpolation between the k-points): 28 s on 4 vCPUs (Intel Xeon).", "Together these used 4.1 vCPU-hours."]}}